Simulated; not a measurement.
{"formula": "MgCdInCl5", "space_group": "C2/c", "property": "relaxed structure and formation energy", "method": {"name": "r²SCAN+rVV10", "program": "dft"}, "notes": ["A learned potential took the relaxation's first steps, and DFT finished it. No distortion of lower symmetry was looked for, except any that an order of spins or orbitals brings, so the crystal may be unstable against one.", "The hull is built from a list of measured and predicted phases of these elements, in the same method. Most of those were relaxed by a learned potential and then loosely by DFT, which in a few left the potential's cell as it was.", "A label such as Cl1 counts that element's sites, in the structure's order.", "The formation energy is relative to hcp Mg, hcp Cd, fcc In and Cl₂ molecules.", "Our list of phases has no other structure of this formula, so none was compared.", "The gap of a halide in r²SCAN+rVV10 is typically 25 to 35% too narrow, by our tests."], "structure": {"cell": {"a": 8.509, "b": 11.432, "c": 9.23, "beta": 109.32}, "sites": [["Mg", "4a", 0, 0, 0], ["Cd", "4e", 0, 0.3258, 0.25], ["In", "4e", 0, 0.6677, 0.25], ["Cl", "4e", 0, 0.9271, 0.25], ["Cl", "8f", 0.1195, 0.1971, 0.0972], ["Cl", "8f", 0.2049, 0.4297, 0.4653]], "relaxed_in": "r²SCAN+rVV10", "before_relaxation": {"source": "a calculated one from the Alexandria database", "space_group": "C2/c", "cell": {"a": 8.84, "b": 11.825, "c": 9.509, "beta": 111.85}, "sites": [["Mg", "4a", 0, 0, 0], ["Cd", "4e", 0, 0.3166, 0.25], ["In", "4e", 0, 0.6747, 0.25], ["Cl", "4e", 0, 0.935, 0.25], ["Cl", "8f", 0.1109, 0.1969, 0.0932], ["Cl", "8f", 0.2041, 0.4374, 0.4455]]}}, "values": {"formation_energy_eV_per_atom": -1.562, "energy_above_hull_meV_per_atom": 68, "cohesive_energy_eV_per_atom": 3.11, "band_gap_eV": 3.31, "gap_is_direct": false, "least_direct_gap_eV": 3.34, "density_g_per_cm3": 3.36, "volume_Å3_per_atom": 26.48, "magnetic_order": "none", "dimensions_of_bonding": 3, "is_polar": false, "nearest_neighbours_Å": {"Mg–Cl": 2.45, "Cd–Cl": 2.47, "In–Cl": 2.97}, "neighbours": {"Mg": "6 Cl (2 at 2.45, 2 at 2.51 and 2 at 2.55 Å) [MgCl₆ octahedron, angles 85 to 95°]", "Cd": "4 Cl (2 at 2.47 and 2 at 2.48 Å) [CdCl₄ tetrahedron, angles 98 to 123°]", "In": "7 Cl at 2.97 to 3.48 Å [2 more Cl at 3.77 Å]", "Cl1": "2 Mg at 2.45 Å (140° apart) and 1 In at 2.97 Å", "Cl2": "1 Cd at 2.48 Å, 1 Mg at 2.51 Å and 2 In at 3.09 and 3.40 Å", "Cl3": "1 Cd at 2.47 Å, 1 Mg at 2.55 Å and 1 In at 3.48 Å"}, "shortest_distances_of_other_pairs_Å": {"Cd–In": 3.91}, "lowest_mixture_of_other_formulas": [{"formula": "CdInCl3", "space_group": "Pnma", "share_of_atoms": 0.625, "formation_energy_eV_per_atom": -1.271, "structure_is_by_analogy": true}, {"formula": "MgCl2", "space_group": "R-3m", "share_of_atoms": 0.375, "formation_energy_eV_per_atom": -2.229, "structure_is_from": "the Materials Project"}], "energy_above_that_mixture_meV_per_atom": 68}, "notes_on_the_results": {"notes": ["Through its 6 Cl, Mg shares edges with 4 In, and corners with 2 Mg (Mg–Cl–Mg 140°) and 4 Cd. Through its 4 Cl, Cd shares an edge with 1 In, and corners with 4 Mg and 4 In. Through its 7 Cl, In shares edges with 4 Mg, 1 Cd and 2 In, and corners with 4 Cd.", "No moments survive from a start with parallel spins.", "The band gap is indirect, from Γ to a point near k = (0.21, 0, −0.2). At their nearest, the two edges' k-points lie 0.18 Å⁻¹ apart. The least direct gap lies at a point near k = (0.17, 0, −0.17). Here k is in the reciprocal axes of the conventional cell."], "on_the_method": {"known_error": "On compounds with a large volume per atom in our tests, it missed measured formation enthalpies by 0.06 eV per atom and volumes by 1.7% on average. Its competing phases and elements may have used any of our builds. Put on one zero, their energies agreed within 0.13 meV per atom in nine of ten, but about one magnetic run in fifty ended in another state."}}, "run_times": {"relaxation_and_ground_state": ["The learned potential PET-MAD, first guess at the structure, which DFT may not use (16 atoms): 12 s on 4 vCPUs (Intel Xeon).", "r²SCAN+rVV10 single point (16 atoms, 24 k-points, spin-polarised): 24 s on 16 vCPUs (Intel Xeon).", "r²SCAN+rVV10 relaxation, 2 runs (16 atoms): 8 s (24 k-points, 8 steps) and 8 s (100 k-points, 2 steps) on 16 vCPUs (AMD EPYC).", "r²SCAN+rVV10 single point with band energies, 2 runs (16 atoms, 24 k-points): 3 s (bands at 17 k-points) and 13 s (bands at 45 k-points) on 16 vCPUs.", "Together these used 16 vCPU-minutes."]}}